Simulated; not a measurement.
{"formula": "CoReF6", "space_group": "R-3", "property": "effective masses", "method": {"name": "r²SCAN+U without spin–orbit coupling or phonons, as the bare bands' conductivity masses, averaged over each edge's carriers at 300 K", "program": "The DFT code and BoltzTraP2 26.3.1"}, "notes": ["A carrier's mass is the harmonic mean over directions.", "The distance to the next band is the least at one k-point, among the states within 0.1 eV of the edge.", "A density-of-states mass is that of one band with both spins which would hold as many carriers.", "Spin–orbit coupling on its heavy atoms can change the masses markedly.", "The moments are held in their order, which a real crystal may have lost at 300 K. Another order, even of nearly the same energy, can halve or double a heavy mass.", "These masses can depend strongly on the U, and with the same U two codes differed by a quarter in one of our tests. Real carriers in such a crystal may hop as small polarons, which are left out.", "Coordinates of k are in the reciprocal axes of the conventional cell.", "The remaining notes are on the crystal's structure and ground state.", "With spin–orbit coupling a gap in r²SCAN+U is usually too narrow, so it needn't be nearer the real one than the gap without.", "The magnetic orders were compared without spin–orbit coupling, which is strong on Re, and can change which is lowest.", "r²SCAN+U can choose the wrong magnetic order, or give one to a crystal that really has none."], "caution": "Some of these results are doubtful; see the notes after them.", "values": {"electron_mass_mₑ": 10, "electron_masses_by_direction_mₑ": {"in the ab plane": 8.1, "along c": 20}, "electron_density_of_states_mass_mₑ": 10, "effective_density_of_conduction_states_at_300_K_per_cm3": 8.3e+20, "conduction_bottom_at": "zone-boundary point k = (0, 0.5, 1)", "distance_to_the_next_conduction_band_of_its_spin_eV": 0.01, "distance_to_the_conduction_bottom_of_the_other_spin_eV": 0.28, "hole_mass_mₑ": 14, "hole_masses_by_direction_mₑ": {"in the ab plane": 16, "along c": 12}, "hole_density_of_states_mass_mₑ": 18, "effective_density_of_valence_states_at_300_K_per_cm3": 1.9e+21, "valence_top_at": "zone-boundary point k = (0, 0.5, 1)", "distance_to_the_next_valence_band_of_its_spin_eV": 0.0, "distance_to_the_valence_top_of_the_other_spin_eV": 2.25}, "structure": {"cell": {"a": 5.101, "c": 13.812}, "sites": [["Co", "3a", 0, 0, 0], ["Re", "3b", 0, 0, 0.5], ["F", "18f", 0.0083, 0.3665, 0.2487]], "relaxed_in": "r²SCAN+U (U = 2.3 eV on Co)", "starting_structure": "a calculated one, made by putting other elements into a structure from the Materials Project or the Crystallography Open Database and relaxing it with the learned potential PET-OMat"}, "ground_state": {"method": "r²SCAN+U", "program": "dft", "energy_above_hull_meV_per_atom": 0, "magnetic_order": "ferrimagnetic"}, "notes_on_the_results": {"notes": ["The remaining notes are on the crystal's structure and ground state.", "The crystal has moments on Re, which has no U, and in our tests on such compounds the gap in r²SCAN+U was typically a third of HSE06's."], "on_the_method": {"known_error": "We have no test on magnets or on bands as narrow as its electrons' and holes', whose masses depend strongly on the functional and the U, and whose real carriers often hop as small polarons."}}, "run_times": {"this_property": ["r²SCAN+U single point with band energies, 4 runs (8 atoms, 432 k-points, spin-polarised): from 8 s (bands at 298 k-points) to 18 s (bands at 320 k-points) on 16 vCPUs, summing to 53 s.", "BoltzTraP2, band interpolation and Boltzmann transport (8 atoms, 7 bands, 356 irreducible k-points): 8 s on 4 vCPUs (Intel Xeon).", "Together these used 15 vCPU-minutes."]}}